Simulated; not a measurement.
{"formula": "HoRh2", "space_group": "Fd-3m", "property": "plasma frequency and Fermi velocity", "method": {"name": "r²SCAN", "program": "Our DFT code and BoltzTraP2 26.3.1", "known_error": "In our tests on 28 metals, its plasma frequencies missed the measured ones by 13% in the median and were mostly too high, most of all in the magnets Fe and FeSn, at 1.7 and 2.6 times the measured."}, "notes": ["BoltzTraP2 interpolated the bands from 73 irreducible k-points. The sums over the Fermi surface are at 300 K, without spin–orbit coupling. The plasma frequency is Drude's, unscreened. All electrons are taken to have one mean free path λ, which isn't calculated. Correlations that make electrons heavier are left out.", "The remaining notes are on the crystal's structure and ground state.", "Ho is calculated as trivalent, with its 4f electrons held in the core, so their moment and levels are left out. Its PAW file is pslibrary's, regenerated with an added f projector that was set by agreement with VASP."], "structure": {"origin_choice": 2, "cell": {"a": 7.461}, "sites": [["Ho", "8a", 0.125, 0.125, 0.125], ["Rh", "16d", 0.5, 0.5, 0.5]], "relaxed_in": "r²SCAN", "starting_structure": "a measured one from the Crystallography Open Database"}, "values": {"plasma_frequency_eV": 3.69, "rms_fermi_velocity_1e5_m_per_s": 4.41, "resistivity_times_mean_free_path_1e-16_ohm_m2": 16.3}, "ground_state": {"method": "r²SCAN", "program": "our DFT code", "energy_above_hull_meV_per_atom": 0, "magnetic_order_without_4f_moments": "none"}, "notes_on_the_results": {"notes": ["On their own k-mesh, these sums have 0.46 states per eV and atom at the Fermi level."]}, "run_times": {"this_property": ["Our DFT code, r²SCAN single point with band energies, 3 runs (6 atoms, 432 k-points): from 5 s (bands at 35 k-points) to 12 s (bands at 320 k-points) on 4 vCPUs (AMD EPYC), summing to 23 s.", "BoltzTraP2, band interpolation and Boltzmann transport, 2 runs (6 atoms, 5 bands): 7 s (73 irreducible k-points) and 8 s (35 irreducible k-points) on 4 vCPUs (Intel Xeon).", "Together these used 2.5 vCPU-minutes."]}}